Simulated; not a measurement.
{"formula": "Zr6FePd2", "space_group": "P-62m", "property": "Bader charges", "method": {"name": "r²SCAN, with Bader's analysis of the density", "program": "our DFT code", "known_error": "In our tests on over 100 crystals, our DFT code's and VASP's mean charges of an element differed by 0.01 e in the median, and by about 0.3 e at most, in perchlorates, where our DFT code's match a calculation with all the electrons."}, "notes": ["Sites are numbered by element in the order of the structure's list, and are given only where an element's atoms differ by 0.05 e or more.", "A Bader charge is not an oxidation state: in a salt it's usually smaller, and in an alloy it also counts how the atoms share the space.", "Our own script averages the atoms' charges, and gives any maximum of the density on a bond between two like atoms of a non-metal or metalloid to those atoms.", "Electrons between the atoms, as in an electride, count as an atom's unless the density has a maximum there.", "The remaining notes are on the crystal's structure and ground state.", "r²SCAN puts the magnetic metals Cr, Fe and Co too low in energy beside many of their compounds, so one that has been made can seem unstable, most of all where that element is among its competing phases."], "values": {"mean_charges_e": {"Zr": 0.97, "Fe": -2.0, "Pd": -1.91}, "charges_of_unlike_sites_e": {"Zr1": 1.08, "Zr2": 0.86}, "mean_basin_volumes_Å3": {"Zr": 17.5, "Fe": 20.1, "Pd": 25.7}}, "structure": {"cell": {"a": 7.83, "c": 3.32}, "sites": [["Zr", "3f", 0.4069, 0, 0], ["Zr", "3g", 0.7584, 0, 0.5], ["Fe", "1a", 0, 0, 0], ["Pd", "2d", "1/3", "2/3", 0.5]], "relaxed_in": "r²SCAN", "starting_structure": "a calculated one from the Alexandria database"}, "ground_state": {"method": "r²SCAN", "program": "our DFT code", "energy_above_hull_meV_per_atom": 100, "magnetic_order": "none"}, "run_times": {"this_property": ["Our DFT code, r²SCAN single point with Bader charges (9 atoms, 735 k-points): 47 s on 4 vCPUs (AMD EPYC)."]}}